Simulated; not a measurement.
{"formula": "Na2Cu2NpSe4", "space_group": "C2/m", "property": "magnetic ordering temperature, exchange couplings and magnons", "method": {"name": "r²SCAN linear response, with a classical Monte Carlo", "program": "The DFT code and UppASD 6.0.2", "known_error": "Our tests had too few crystals with such spins to give its error."}, "notes": ["These values belong to the calculated collinear order, which may well not be the real one, and another order would have others.", "The spins are turned slightly, with all the electrons free to relax, and the energy is mapped on E = −Σ J e·e over pairs of unit vectors, so a positive J favours parallel spins.", "The response is on a k-mesh of 80 points, with 192 empty bands and a smearing of 0.05 eV.", "The Curie–Weiss temperature is much rougher than an ordering temperature, and can have the wrong sign where couplings compete.", "With the same couplings, quantum spins S would have mean-field and Curie–Weiss temperatures (S + 1)/S times as large as these classical ones.", "The remaining notes are on the crystal's structure and ground state.", "A partly filled 5f shell has several states in r²SCAN, and a calculation can end in one that is up to 0.1 eV per atom above the lowest, with another gap and another ranking of the magnetic orders.", "The ground state's moments on neptunium are the spins alone, without the orbital moments that spin–orbit coupling brings. The real moments on neptunium, and their order, may be quite different, or they may vanish.", "r²SCAN puts the filled 5f levels of neptunium too high and the empty ones too low, so the real gap may be much wider than r²SCAN's.", "r²SCAN can choose the wrong magnetic order, or give one to a crystal that really has none."], "caution": "Some of these results are doubtful; see the notes after them.", "structure": {"cell": {"a": 14.564, "b": 4.007, "c": 7.553, "beta": 113.4}, "sites": [["Na", "4i", 0.1338, 0, 0.5679], ["Cu", "4i", 0.3145, 0, 0.0065], ["Np", "2a", 0, 0, 0], ["Se", "4i", 0.2101, 0, 0.203], ["Se", "4i", 0.4849, 0, 0.2541]], "relaxed_in": "r²SCAN", "starting_structure": "a calculated one from the Open Quantum Materials Database"}, "values": {"neel_temperature_K": null}, "ground_state": {"method": "r²SCAN", "program": "dft", "energy_above_hull_meV_per_atom": 0, "magnetic_order": "antiferromagnetic"}, "notes_on_the_results": {"notes": ["Because of the f moments of Np, none of the figures below is given as a value.", "In this calculation it is an insulator, with a gap of 0.47 eV. That is judged on a k-mesh, between whose points so narrow a gap may close. Its spins are Np 3.02 μB, with what they induce around them. Spin–orbit coupling is left out, and the functional describes the f moments of Np badly, so what follows may be far from the truth.", "The chief couplings in meV, each with the first atom's number of such neighbours and how their spins lie: Np–Np −0.40 (2 at 4.01 Å, opposed), −0.75 (2 at 7.55 Å, opposed), −0.34 (4 at 7.55 Å, half opposed), −0.89 (2 at 8.01 Å, parallel), −0.02 (4 at 8.39 Å, half opposed), +0.16 (4 at 8.55 Å, parallel), +0.05 (4 at 9.44 Å, half opposed).", "All of one atom's couplings add up to: Np +1.30 meV. In such a sum each counts as positive where it favours this order. The model fades them out between 7 and 14 Å, and each sum is of the faded ones, though the chief couplings are given whole. Pairs that the crystal's symmetry relates have different couplings in this order, which no Heisenberg model on a rigid lattice would give. The couplings are therefore averaged, and then add up to: Np +1.18 meV. In the model, parallel spins lie 2.9 meV per spin above this order, with the structure held.", "Cooled in UppASD, the model ends in a spiral or canted state, 1.5 meV per spin below this order. That gain is 72.2% of the cooled state's energy. In that state the Np–Np pairs at 7.55 Å that are parallel in this order have a mean cosine of −0.65, and the Np–Np pairs at 8.01 Å that are parallel in this order have a mean cosine of −0.96. That is for the averaged couplings. With those that were calculated, a small turn lowers this order's energy markedly, so a canted state or another order may lie lower.", "In a classical Monte Carlo (UppASD) the cooled state orders at 11 K, against 16 K in mean field. That state isn't the collinear order that was calculated. Couplings from small turns may not hold so far from the calculated order, so they suggest only that turning some spins would lower it. The Curie–Weiss temperature is −18 K for these classical spins.", "In our tests this response put near neighbours' couplings up to about 4 meV too far in favour of the order that it started from. With couplings as weak as these, that can decide whether the order is stable, and raise its temperature and its magnons' energies and speeds.", "The remaining notes are on the crystal's structure and ground state.", "The ground state's band edges weren't searched for again with spin–orbit coupling, so its gap with that may be too wide."]}, "run_times": {"this_property": ["r²SCAN single point (18 atoms, 48 k-points, spin-polarised, light settings): 1.9 min on 16 vCPUs (AMD EPYC).", "r²SCAN single point with exchange couplings (18 atoms, 80 k-points, spin-polarised): 16 min on 32 vCPUs (Intel Xeon).", "UppASD, classical Heisenberg Monte Carlo temperature scan with the model's ground state (2 spins and 50 couplings per cell, supercells of some thousands of spins): 40 s on 16 vCPUs (AMD EPYC).", "Together these used 9.3 vCPU-hours."]}}